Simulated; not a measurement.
{"title": "CH₃Cl breaking its C–Cl bond, on bare rutile TiO₂(110)", "sort": "an etchant's dissociation", "process": "chemical etching, by neutral molecules or atoms in a vacuum, with no ions, light or solvent", "equation": "the surface + CH₃Cl(g) → CH₃ (on 1 O) + Cl (on 1 Ti)", "notation": "A star marks an atom that is bound to the rest of the solid, a dot a dangling bond, and (g) one molecule or atom in the gas.", "surface": "bare rutile TiO₂(110).", "molecules": ["CH₃Cl, chloromethane"], "series": [{"series": "A molecule breaks one of its bonds on a bare surface (the surface: bare rutile TiO₂(110))", "what_changes": "the etchant", "here": "CH₃Cl"}, {"series": "A molecule breaks one of its bonds on a bare surface (the etchant: CH₃Cl)", "what_changes": "the surface and its site", "here": "bare rutile TiO₂(110)"}], "method": {"slab": "The slab was cut from the bulk crystal, with 3 trilayers, of which the lowest is held. Its back has split water, which stands in for the crystal below. For this record DFT relaxed all but the 54 held atoms of the slab's 126 (Ti₃₆H₁₂O₇₈), in a periodic cell of 10.97 by 10.97 Å at 72° (1.15 nm²) that is 25 Å high.", "dft": "Plane-wave PAW DFT, with a cutoff of 540 eV (around which the plane waves fade out), a 2×2 mesh of k-points shifted from Γ by 0.5 and 0.5 of a step, Gaussian smearing of 0.01 eV and a dipole correction. Each gas is one molecule in a box, at the same cutoff. Structures were converged on r²SCAN+rVV10's own forces, to 0.03 eV/Å unless a doubt says otherwise, by our optimiser, in which a learned potential only chooses the next point. Each energy is then a single point with a search for lower electronic states, magnetic ones included. The values in HSE06-D3(BJ), rev-vdW-DF2, RPBE and ωB97M-V are such single points on r²SCAN+rVV10's structures, and not those methods' own minima or saddles. RPBE has no dispersion term, so can put a state that dispersion binds, as it does a large adsorbed molecule, far too high.", "search": "Paths were searched with the potential PET-MAD (PET-MAD-S 1.6, learned from r²SCAN without spin), with D3(BJ) added. From 1 choice of reacting atoms it relaxed 110 poses with the bonds half made, tried to climb from 4 of them to saddles, and drove the bonds from 10 other starts, and found 12 paths, repeats included. 2 of the lowest paths were then tried in DFT. The record gives one that runs downhill from the gas if there is one, and otherwise the lowest, preferring those without side reactions. Each saddle has a negative curvature in DFT, and was followed down on both sides. A lower path, or another reaction altogether, may exist. Any barrier between the gas and the path's start wasn't searched for in DFT. Beside those counts, a second search from 22 new starts, with another learned potential, offered DFT no further path. The lowest product was sought from poses of the whole gas, and then by 424 relaxations in another learned potential, with the fragments set down at random sites or as in like cases' products. DFT relaxed 3 of the forms that those searches gave. The times that are listed leave out those searches' runs on the potentials.", "zero_point_terms": "They are harmonic, from the vibrations of 14 atoms at and around the reacting bonds, with all the others held.", "warnings": "The optimiser's points go through the program's interface for dynamics, which can warn of a trajectory's energy whenever the search jumps to an unrelated structure. A real change of electronic state at a given structure shows against its single point, and is then listed as a doubt."}, "known_errors": ["This sort of step hasn't been checked against measurements. Where 17 saddles from the same search were set against experiments, mostly for small molecules on silicon and metals, r²SCAN+rVV10's energy from the gas was off by 0.38 eV on average (70% of their mean size), and too low in 16.", "In a random 44 steps with a whole barrier, a harder search from another seed moved that by a mean 0.04 eV (3%), and lowered no highest saddle by over 0.05 eV, but in two it found only a barrier 0.3 or 0.5 eV (5 or 48%) higher. Of eight with a partial or stray path, it lowered one by 1.05 eV (75% of those barriers' mean). Of 11 with no barrier, it gave a saddle in one. ", "Energies are electronic ones, extrapolated to no smearing, with no zero-point, thermal or entropy terms and no spin–orbit coupling. They hold for this slab and coverage, and the slab's size wasn't varied for this case.", "The usual search tries only some starts, at nearby pairs of sites, so for a dissociation it can miss a much easier route, such as an attack from another side or by a farther atom."], "doubts": ["Some of these results are doubtful; see the notes after them."], "reacting_bonds": {"mechanism_searched": "One C–Cl bond parts. The halves were drawn towards open atoms of the surface, but are free to end anywhere, or to part further.", "site_and_mechanism": "with Cl drawn to Ti and C to O", "bonds_to_break": ["Cl131–C127"], "pairs_that_the_search_drew_together": ["Ti97–Cl131", "O121–C127"]}, "outcome": "One saddle was found on the path.", "values": [{"quantity": "barrier", "definition": "The energy of the saddle less that of the path's start.", "eV": {"r²SCAN+rVV10": 1.7, "HSE06-D3(BJ)": 1.87, "rev-vdW-DF2": 1.67, "RPBE": 2.01, "ωB97M-V": 1.91}, "agreement": "The slab's 4 methods with dispersion span 0.24 eV, or 14% of r²SCAN+rVV10's value.", "zero_point_term_to_add_eV": {"r²SCAN+rVV10": -0.02}}, {"quantity": "saddle's energy from the gas", "definition": "The energy of the saddle less that of the reactants apart. It's negative where the saddle lies below the gas's level.", "eV": {"r²SCAN+rVV10": 0.99, "HSE06-D3(BJ)": 1.14, "rev-vdW-DF2": 1.07, "RPBE": 2.06, "ωB97M-V": 1.2}, "agreement": "The slab's 4 methods with dispersion agree on the sign, and span 0.21 eV, or 21% of r²SCAN+rVV10's value. RPBE, without dispersion, has the same sign as r²SCAN+rVV10.", "zero_point_term_to_add_eV": {"r²SCAN+rVV10": 0.02}}, {"quantity": "reverse barrier", "definition": "The energy of the saddle less that of the path's end.", "eV": {"r²SCAN+rVV10": 2.36, "HSE06-D3(BJ)": 2.57, "rev-vdW-DF2": 2.28, "RPBE": 2.43, "ωB97M-V": 2.6}, "agreement": "The slab's 4 methods with dispersion span 0.32 eV, or 14% of r²SCAN+rVV10's value.", "zero_point_term_to_add_eV": {"r²SCAN+rVV10": -0.03}}, {"quantity": "largest rise", "definition": "Each method's own largest rise from one state to a later one, between the reactants and the products, among the states that it calculated. In r²SCAN+rVV10 it's from the path's start to the saddle.", "eV": {"r²SCAN+rVV10": 1.7, "HSE06-D3(BJ)": 1.87, "rev-vdW-DF2": 1.67, "RPBE": 2.06, "ωB97M-V": 1.91}, "agreement": "The slab's 4 methods with dispersion span 0.24 eV, or 14% of r²SCAN+rVV10's value.", "zero_point_term_to_add_eV": {"r²SCAN+rVV10": -0.02}}, {"quantity": "adsorption energy", "definition": "The energy of the path's start less that of the reactants apart. It's negative where the gas binds, before it reacts. Only places near the reacting sites were searched.", "eV": {"r²SCAN+rVV10": -0.71, "HSE06-D3(BJ)": -0.74, "rev-vdW-DF2": -0.6, "RPBE": 0.05, "ωB97M-V": -0.71}, "agreement": "The slab's 4 methods with dispersion agree on the sign, and span 0.14 eV, or 20% of r²SCAN+rVV10's value. RPBE, without dispersion, has the opposite sign to r²SCAN+rVV10.", "zero_point_term_to_add_eV": {"r²SCAN+rVV10": 0.04}}, {"quantity": "reaction energy", "definition": "The energy of the path's end less that of the reactants apart. It's negative where the step releases energy. The product is the minimum in which this path ends, and may not be the lowest.", "eV": {"r²SCAN+rVV10": -1.37, "HSE06-D3(BJ)": -1.43, "rev-vdW-DF2": -1.2, "RPBE": -0.37, "ωB97M-V": -1.39}, "agreement": "The slab's 4 methods with dispersion agree on the sign, and span 0.23 eV, or 17% of r²SCAN+rVV10's value. RPBE, without dispersion, has the same sign as r²SCAN+rVV10.", "zero_point_term_to_add_eV": {"r²SCAN+rVV10": 0.05}}], "rate_constants": {"about": "log₁₀ of rates in s⁻¹ over one saddle at one site, by harmonic transition-state theory. Each takes its method's energies, and r²SCAN+rVV10's quantum vibrations of the atoms that the zero-point terms cover, with those under 50 cm⁻¹ raised to that. The spread is that of the methods with dispersion. It isn't the whole error, since tunnelling, other paths, anharmonic motion and the other atoms' entropy are left out. None is given where a barrier is too low for the theory, or from a molecule that the method binds by under 3kT. They haven't been checked against measurements, and aren't rates of growth or etching.", "tables": [{"of": "From the gas over the saddle. It's for a free site and an ideal gas at 1 Torr, and holds while adsorbed molecules mostly desorb again. None is given where they would mostly fill the site.", "rates": [{"celsius": 25, "log10_per_second": {"r²SCAN+rVV10": null, "HSE06-D3(BJ)": null, "rev-vdW-DF2": -17.5, "RPBE": -34.2, "ωB97M-V": null}}, {"celsius": 250, "log10_per_second": {"r²SCAN+rVV10": -8.5, "HSE06-D3(BJ)": -9.9, "rev-vdW-DF2": -9.3, "RPBE": -18.8, "ωB97M-V": -10.6}, "spread_in_decades": 2.1}, {"celsius": 600, "log10_per_second": {"r²SCAN+rVV10": -4.2, "HSE06-D3(BJ)": -5.1, "rev-vdW-DF2": -4.7, "RPBE": -10.4, "ωB97M-V": -5.5}, "spread_in_decades": 1.3}]}, {"of": "From the path's start over the saddle. The molecule can desorb instead, so this doesn't rank gases by how readily they react.", "rates": [{"celsius": 25, "log10_per_second": {"r²SCAN+rVV10": -16.7, "HSE06-D3(BJ)": -19.6, "rev-vdW-DF2": -16.2, "RPBE": null, "ωB97M-V": -20.3}, "spread_in_decades": 4.1}, {"celsius": 250, "log10_per_second": {"r²SCAN+rVV10": -4.4, "HSE06-D3(BJ)": -6.1, "rev-vdW-DF2": -4.1, "RPBE": null, "ωB97M-V": -6.5}, "spread_in_decades": 2.4}, {"celsius": 600, "log10_per_second": {"r²SCAN+rVV10": 2.1, "HSE06-D3(BJ)": 1.1, "rev-vdW-DF2": 2.3, "RPBE": null, "ωB97M-V": 0.9}, "spread_in_decades": 1.4}]}, {"of": "Backwards from the path's end over the saddle.", "rates": [{"celsius": 25, "log10_per_second": {"r²SCAN+rVV10": -27.4, "HSE06-D3(BJ)": -31.0, "rev-vdW-DF2": -26.0, "RPBE": -28.6, "ωB97M-V": -31.4}, "spread_in_decades": 5.4}, {"celsius": 250, "log10_per_second": {"r²SCAN+rVV10": -10.4, "HSE06-D3(BJ)": -12.4, "rev-vdW-DF2": -9.6, "RPBE": -11.1, "ωB97M-V": -12.7}, "spread_in_decades": 3.1}, {"celsius": 600, "log10_per_second": {"r²SCAN+rVV10": -1.3, "HSE06-D3(BJ)": -2.5, "rev-vdW-DF2": -0.8, "RPBE": -1.7, "ωB97M-V": -2.7}, "spread_in_decades": 1.9}]}]}, "notes": ["A separate search over sites and conformers found no product of this equation alone that lies more than 0.05 eV below this path's."], "states": {"about": "All of these are r²SCAN+rVV10's, unless a key names another method. An atom's number is its place in the cell, and a bonded neighbour is any atom within about 1.3 times the sum of the covalent radii, which at a saddle can be a mere contact. Energies count from the surface before the step, with any arriving gas far away. An imaginary wavenumber is from DFT's curvature along a direction that the optimiser's model gave, so its size is a lower limit. Stiff vibrations are the harmonic ones above 1300 cm⁻¹, of the atoms around the reacting bonds alone. A slab's gap and edges are those of the whole thin slab at its k-points, surface states and underside included, so they aren't the material's own. Those points omit Γ, so they can overstate even the slab's gap, and serve only to compare states. Where a molecule has no bound empty level, its LUMO is a state of its box. The dipole is the whole cell's, and is positive where its positive end is on top.", "in_order": [{"state": "the surface before the step", "is": "a minimum", "bonded_neighbours_Å": {"Ti97": "O85 1.80, O114 1.94, O109 1.94, O118 1.94, O117 1.94", "O121": "Ti108 1.82, Ti103 1.82"}, "bader_charges_e": {"Ti97": 2.33, "O121": -1.04}, "gap_eV": {"r²SCAN+rVV10": 2.38, "HSE06-D3(BJ)": 3.51}, "band_edges_from_the_vacuum_eV": {"r²SCAN+rVV10": {"highest_filled": -7.6, "lowest_empty": -5.22}, "HSE06-D3(BJ)": {"highest_filled": -8.34, "lowest_empty": -4.82}}, "dipole_e_Å": -0.52}, {"state": "the arriving gas", "is": "a molecule of CH₃Cl", "lengths_Å": {"Cl131–C127": 1.78}, "stiff_vibrations_per_cm": [1375, 1478, 1479, 3071, 3168, 3169], "bonded_neighbours_Å": {"C127": "H130 1.09, H129 1.09, H128 1.09, Cl131 1.78", "Cl131": "C127 1.78"}, "bader_charges_e": {"C127": 0.17, "Cl131": -0.3}, "homo_lumo_gap_eV": {"r²SCAN+rVV10": 7.02, "HSE06-D3(BJ)": 7.53}}, {"state": "the path's start", "is": "a minimum", "energy_eV": -0.71, "lengths_Å": {"Cl131–C127": 1.8, "Ti97–Cl131": 2.76, "O121–C127": 3.0}, "stiff_vibrations_per_cm": [1377, 1461, 1466, 3079, 3186, 3196], "bonded_neighbours_Å": {"Ti97": "O85 1.85, O109 1.94, O114 1.94, O117 1.95, O118 1.95, Cl131 2.76", "O121": "Ti108 1.82, Ti103 1.82", "C127": "H128 1.08, H130 1.08, H129 1.09, Cl131 1.80", "Cl131": "C127 1.80, Ti97 2.76"}, "bader_charges_e": {"Ti97": 2.34, "O121": -1.06, "C127": 0.14, "Cl131": -0.3, "sum over the atoms from the gas": 0.06}, "gap_eV": {"r²SCAN+rVV10": 2.38, "HSE06-D3(BJ)": 3.52}, "dipole_e_Å": -0.12}, {"state": "the saddle", "is": "a saddle", "energy_eV": 0.99, "lengths_Å": {"Cl131–C127": 2.36, "Ti97–Cl131": 2.55, "O121–C127": 2.02}, "imaginary_wavenumber_per_cm": 592, "stiff_vibrations_per_cm": [1380, 1438, 3133, 3327, 3448], "bonded_neighbours_Å": {"Ti97": "O117 1.91, O118 1.91, O85 1.98, O114 1.98, O109 1.98, Cl131 2.55", "O121": "Ti103 1.89, Ti108 1.89", "C127": "H128 1.06, H130 1.06, H129 1.09", "Cl131": "Ti97 2.55"}, "bader_charges_e": {"Ti97": 2.34, "O121": -1.05, "C127": 0.13, "Cl131": -0.52, "sum over the atoms from the gas": -0.03}, "gap_eV": {"r²SCAN+rVV10": 2.39, "HSE06-D3(BJ)": 3.35}, "dipole_e_Å": -0.36}, {"state": "the path's end", "is": "a minimum", "energy_eV": -1.37, "lengths_Å": {"Cl131–C127": 3.58, "Ti97–Cl131": 2.23, "O121–C127": 1.42}, "stiff_vibrations_per_cm": [1468, 1476, 1479, 3003, 3082, 3119], "bonded_neighbours_Å": {"Ti97": "O109 1.95, O114 1.95, O118 1.95, O117 1.96, O85 2.25, Cl131 2.23", "O121": "C127 1.42, Ti108 2.00, Ti103 2.00", "C127": "H130 1.09, H128 1.09, H129 1.10, O121 1.42", "Cl131": "Ti97 2.23"}, "bader_charges_e": {"Ti97": 2.31, "O121": -1.2, "C127": 0.53, "Cl131": -0.54, "sum over the atoms from the gas": 0.08}, "gap_eV": {"r²SCAN+rVV10": 2.42, "HSE06-D3(BJ)": 3.57}, "dipole_e_Å": -0.41, "other_bonds_since_the_reactants": "O85–Ti97 parted"}]}, "structures": {"about": "Positions in Å of the reacting groups and the atoms that hold them, with the vacuum along +z. The minima and saddles are r²SCAN+rVV10's. The slab is periodic in its plane, so two bonded atoms may be printed a cell apart.", "the path's start": "O85 3.32 10.46 12.87; Ti97 3.33 10.44 14.72; Ti103 2.61 13.94 14.99; Ti108 0.22 12.19 14.99; O109 3.82 12.30 14.97; O114 1.41 10.55 14.96; O117 2.86 8.56 14.90; O118 5.27 10.33 14.89; O121 1.41 13.06 16.06; C127 2.71 11.54 18.31; H128 1.65 11.51 18.07; H129 2.89 11.39 19.37; H130 3.15 12.47 17.95; Cl131 3.51 10.18 17.46", "the saddle": "O85 3.34 10.44 12.89; Ti97 3.40 10.34 14.87; Ti103 2.62 13.96 14.94; Ti108 0.19 12.19 14.94; O109 3.80 12.28 14.97; O114 1.44 10.55 14.97; O117 2.85 8.52 14.84; O118 5.32 10.33 14.84; O121 1.35 13.15 16.09; C127 2.22 11.96 17.46; H128 1.59 11.23 17.02; H129 1.98 12.28 18.47; H130 3.11 12.35 17.02; Cl131 3.62 10.05 17.39", "the path's end": "O85 3.33 10.45 12.85; Ti97 3.32 10.46 15.10; Ti103 2.69 14.00 14.87; Ti108 0.14 12.13 14.87; O109 3.80 12.34 14.89; O114 1.38 10.57 14.89; O117 2.84 8.57 14.91; O118 5.27 10.34 14.91; O121 1.41 13.06 16.09; C127 1.19 13.37 17.46; H128 0.71 12.52 17.94; H129 0.53 14.25 17.53; H130 2.14 13.59 17.94; Cl131 3.30 10.49 17.33"}, "notes_on_the_results": {"doubts": ["Binding on this face swings with the number of layers. On the bare slab, split water is bound about 0.1 eV (8%) more strongly than the mean for six and seven layers, and NH₃ within 2% of it. The slab's highest filled level lies in its lower half, about 0.3 eV inside the upper half's gap."]}, "run_times": ["search for the step's paths with the learned potential PET-MAD and D3(BJ) (131 atoms): 711 s on 16 vCPUs (Intel Xeon).", "starts for a second search with the learned potential PET-MAD and D3(BJ) (131 atoms): 184 s on 8 vCPUs (Intel Xeon).", "searches for saddles and their ends with a learned potential, and not DFT (131 atoms): 15 s on one shared H100.", "r²SCAN+rVV10 relaxation, with the learned potential PET-MAD choosing the steps, 6 runs (126 to 131 atoms): 69 to 300 s each on 16 vCPUs (AMD EPYC, AMD EPYC 9755, Intel Xeon 6975P-C).", "r²SCAN+rVV10 single point, with a search for lower electronic states, 9 runs (126 to 131 atoms): 163 to 816 s each on 16 vCPUs (AMD EPYC, AMD EPYC 9755, Intel Xeon, Intel Xeon Platinum 8259CL).", "r²SCAN+rVV10 relaxation of a molecule in the DFT code, with the learned potential PET-MAD choosing the steps (5 atoms): 13 s on 8 vCPUs (AMD EPYC).", "r²SCAN+rVV10 single point of a molecule in the DFT code, with a search for lower electronic states (5 atoms): 18 s on 8 vCPUs (AMD EPYC).", "r²SCAN+rVV10 search for saddles and their ends in the DFT code, with the learned potential PET-MAD choosing the steps (131 atoms): 1,894 s on 16 vCPUs (Intel Xeon).", "rev-vdW-DF2 single point of a molecule in the DFT code, with a search for lower electronic states (5 atoms): 14 s on 8 vCPUs (AMD EPYC).", "RPBE single point of a molecule in the DFT code, with a search for lower electronic states (5 atoms): 7 s on 8 vCPUs (AMD EPYC).", "HSE06-D3(BJ) single point of a molecule in the DFT code, with a search for lower electronic states (5 atoms): 18 s on 8 vCPUs (AMD EPYC).", "ωB97M-V single point of a molecule in the DFT code, with a search for lower electronic states (5 atoms): 40 s on 8 vCPUs (AMD EPYC).", "rev-vdW-DF2 single point, with a search for lower electronic states (126 atoms): 87 s on 16 vCPUs (AMD EPYC).", "RPBE single point, with a search for lower electronic states (126 atoms): 186 s on 16 vCPUs (Intel Xeon).", "HSE06-D3(BJ) single point, with a search for lower electronic states (126 atoms): 1,221 s on 16 vCPUs (AMD EPYC).", "ωB97M-V single point, with a search for lower electronic states (126 atoms): 9,147 s on 16 vCPUs (Intel Xeon).", "rev-vdW-DF2 single points on 3 structures in the DFT code, with a search for lower electronic states (131 atoms): 473 s on 16 vCPUs (Intel Xeon).", "RPBE single points on 3 structures in the DFT code, with a search for lower electronic states (131 atoms): 281 s on 16 vCPUs (AMD EPYC).", "HSE06-D3(BJ) single points on 3 structures in the DFT code, with a search for lower electronic states (131 atoms): 4,324 s on 16 vCPUs (AMD EPYC).", "a run of the DFT code that needed more memory (131 atoms): 6,135 s on 16 vCPUs (Intel Xeon).", "ωB97M-V single points on 3 structures in the DFT code, with a search for lower electronic states (131 atoms): 8,743 s on 32 vCPUs (Intel Xeon).", "r²SCAN+rVV10 force constants by finite differences in the DFT code, 4 runs (126 to 131 atoms): 1,520 to 4,188 s each on 16 vCPUs (AMD EPYC, Intel Xeon).", "r²SCAN+rVV10 force constants by finite differences in the DFT code (5 atoms): 79 s on 8 vCPUs (AMD EPYC)."]}